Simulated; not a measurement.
{"formula": "YScGa", "space_group": "P-62m", "property": "magnetic moments under pressure", "method": {"name": "r²SCAN, from cells of slightly less and more volume with the shape and atoms relaxed, at 0 K", "program": "dft", "known_error": "In our tests of r²SCAN on three strongly magnetic metals, the net moment's fall with pressure was within 12% of the measured one in two of them, but three times too small in YFe₂, and in 29 crystals whose d ln m/d ln V was 1 or more, another meta-GGA found no magnetic order in half, and typically differed by a factor of two in the rest."}, "notes": ["The remaining notes are on the crystal's structure and ground state.", "r²SCAN can give a metal moments that are too large, or that the real one lacks, and can choose the wrong order."], "structure": {"cell": {"a": 7.718, "c": 4.173}, "sites": [["Y", "3f", 0.4062, 0, 0], ["Sc", "3g", 0.7478, 0, 0.5], ["Ga", "1a", 0, 0, 0], ["Ga", "2d", "1/3", "2/3", 0.5]], "relaxed_in": "r²SCAN", "starting_structure": "a calculated one from the Alexandria database"}, "values": {"log_moment_slope_with_log_volume": 0.21, "hydrostatic_bulk_modulus_GPa": 68.5}, "ground_state": {"method": "r²SCAN", "program": "dft", "energy_above_hull_meV_per_atom": 0, "magnetic_order": "ferromagnetic"}, "notes_on_the_results": {"notes": ["With 2% less and more volume (steps of 0.02 in ln V), and the shape and atoms relaxed, in the same magnetic order, the pressure changes by +1.42 and −1.32 GPa, which is a bulk modulus of 68.5 GPa. Each 1% of volume changes a by 0.31% and c by 0.38%.", "The integral of the spin density's size, which is 0.47 μB per atom, changes by −0.41% when squeezed and by +0.41% when stretched, so d ln m/d ln V is 0.21. The net moment doesn't change."]}, "run_times": {"this_property": ["r²SCAN relaxation in a fixed cell, 7 runs (9 atoms, 588 k-points, spin-polarised): from 17 s (2 steps) to 57 s (3 steps) on 16 vCPUs, summing to 4.3 min."]}}